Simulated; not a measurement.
{"formula": "YSc5N6", "space_group": "C2/m", "property": "point defect", "of": {"defect": "Y on Sc's site", "site": ["Sc", "4g", 0, 0.3337, 0]}, "method": {"name": "r²SCAN supercell at one k-point, searched from several starting structures in PBEsol, relaxed in VASP, given its energies by single points in our DFT code, corrected for its size, and set against HSE06's band edges", "program": "VASP 6.6.1 for the supercells' structures, with our DFT code for their energies, our DFT code for the band edges and the permittivity, and pydefect 0.10.1 for the correction", "known_error": "This sort of defect wasn't checked systematically, but donors' levels deeper than 0.1 eV were 0.4 eV from measured ones on average, and anion vacancies' 0.6 eV; formation energies were 0.5 eV off for Schottky and Frenkel pairs, nearly all in halides, and a like calculation of neutral oxygen vacancies was 0.8 eV off. All those tests but the oxygen vacancies' had VASP's energies for the supercells, and not our DFT code's. The cells weren't relaxed again in our DFT code, which would usually change the energies only slightly."}, "notes": ["N₂ is taken as no richer than at 1000 K and 1 bar, and all else is at 0 K.", "An electron that might trap itself beside it wasn't sought. Only the nearest neighbours are listed, so longer bonds may be left out."], "caution": "Some of these results are doubtful; see the notes after them.", "structure": {"cell": {"a": 5.6, "b": 9.701, "c": 5.595, "beta": 109.46}, "sites": [["Y", "2a", 0, 0, 0], ["Sc", "2d", 0, 0.5, 0.5], ["Sc", "4g", 0, 0.3337, 0], ["Sc", "4h", 0, 0.1689, 0.5], ["N", "4i", 0.2582, 0, 0.7446], ["N", "8j", 0.2434, 0.3284, 0.7453]], "relaxed_in": "r²SCAN", "starting_structure": "a calculated one from the Alexandria database"}, "values": {"host_band_gap_eV": 0.95, "stable_charges": [0], "transition_levels": [], "formation_energy_with_fermi_level_at_valence_band_top_eV": {"0": 0.34}, "formation_energy_with_fermi_level_in_mid_gap_eV": 0.34, "growth_for_these_energies": {"favours_the_defect": "most", "chemical_potentials_from_elements_at_0_K_eV": {"Y": 0.0, "Sc": -0.44}, "in_equilibrium_with": ["the phases into which the crystal would decompose, in its place", "solid ScN from the Materials Project", "solid YN from the Materials Project"]}}, "ground_state": {"method": "r²SCAN", "program": "our DFT code", "energy_above_hull_meV_per_atom": 39, "magnetic_order": "none"}, "notes_on_the_results": {"notes": ["Charges from +2 to −2 were calculated, in a supercell of 72 atoms whose images lie 9.7 Å apart. There, at one mean-value k-point, away from Γ, VASP relaxed 18 defect structures with PBEsol, and then, with r²SCAN, the best at each charge that the defect held. A relaxation stops, often at its first step in the second functional, once it is predicted to gain under 4 meV more in the first or 8 meV in the second, and that gain is counted. One that runs out of steps may have up to 50 meV left. The size correction (after Kumagai and Oba) uses a static permittivity of 61 to 68 by axis. Of three sites it is on the one that is lowest at a charge of 0, by 0.07 and 0.07 eV in PBEsol. Its other charges were started only there, and on another site its levels may differ.", "Aligned by the mean electrostatic potential, HSE06's valence-band top lies 0.40 eV below r²SCAN's, and its conduction-band bottom 0.18 eV above r²SCAN's, whose gap is 0.37 eV with the supercell's settings. Unless it is said below, a deep level stays put while those edges move, so its depth changes by that edge's shift.", "The formation energies and levels are from single points in our DFT code with r²SCAN, at the same k-point, on the structures that VASP relaxed: the perfect cell's and the defect's at a charge of 0. The elements' energies are our DFT code's too, as the chemical potentials are. The structures, the spins and the orbitals that decide which states count are VASP's. So are r²SCAN's own gap and band edges above. Any other structure's energy is VASP's, plus the two codes' difference at the nearest of those charges.", "The defect is neutral at every Fermi level, with no level in the gap.", "At a charge of 0, it has 6 N at 2.35 Å, where Sc had 6 N at 2.28 Å.", "These energies put the crystal 39 meV per atom above its competing phases of other formulas, so it is taken as level with them, which narrows the chemical potentials' range or fixes them.", "The remaining notes are on the crystal's structure and ground state.", "In r²SCAN, a gap as narrow as this crystal's is often half the real one, or less."]}, "run_times": {"this_property": ["Our DFT code, r²SCAN single point (12 atoms, 4×4×4 k-mesh): 7 s on 4 vCPUs (Intel Xeon 6975P-C).", "Our DFT code, HSE06 single point with band energies (12 atoms, 5×5×5 k-mesh, bands at 2 k-points): 1.9 min on 16 vCPUs (Intel Xeon).", "Our DFT code, r²SCAN single point with band energies (12 atoms, 135 k-points, bands at 4 k-points): 12 s on 4 vCPUs (Intel Xeon 6975P-C).", "Our DFT code, r²SCAN DFPT Γ-point phonons, permittivity and Born charges with their ground state (12 atoms, 180 k-points, 8×8×8 k-mesh for the density and further k-points of its own for the field's response): 1.9 min on 16 vCPUs (AMD EPYC).", "pydefect, finite-size charge corrections, 14 runs: 2 to 4 s each on 4 vCPUs (AMD EPYC), summing to 37 s.", "Our DFT code, r²SCAN single point, 2 runs (72 atoms, 1 k-point): 20 to 30 s each on 4 vCPUs (Intel Xeon).", "Its runs, timed or not, include those on the perfect crystal, and any on an element, but not those behind its hull of competing phases."]}}